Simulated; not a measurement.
{"formula": "AgPtTeO6", "space_group": "C2/c", "property": "electric field gradients and quadrupole couplings", "method": {"name": "r²SCAN", "program": "dft", "known_error": "In our tests on 74 crystals, none a known magnet or with a U, 83 quadrupole couplings lay typically 10% from the measured ones, but small ones can be far off, and in four salts with nearly degenerate d orbitals Fe's Mössbauer splittings were mostly 1.6 to 3 times too large."}, "notes": ["The gradients are for atoms at rest. Vzz is the tensor's principal value of largest size. A coupling is the size of eQVzz/h, for the isotope's tabulated quadrupole moment Q (Stone, IAEA, INDC(NDS)-0833, 2021). A site's number counts its element's sites in the structure's order.", "Spin–orbit coupling is left out, which can move the gradients at and beside Pt and Te. In our tests it moved some heavy elements' by next to nothing, and Bi's in Bi₂Se₃ by over half.", "The gradients are those of the magnetic state, whose order, uneven filling of the orbitals or slight distortion can give a site a gradient or an asymmetry that the structure's symmetry forbids. Where it makes a site's atoms differ, the largest is given. An NQR line leaves out the hyperfine field of that order, which would split it.", "The remaining notes are on the crystal's structure and ground state.", "r²SCAN can choose the wrong magnetic order, or give one to a crystal that really has none."], "caution": "The crystal's structure or ground state is in some doubt; see the notes after the results.", "values": {"sites": {"Ag": {"Vzz_1e21_V_per_m2": -11.5, "asymmetry": 0.28}, "Pt": {"Vzz_1e21_V_per_m2": null}, "Te": {"Vzz_1e21_V_per_m2": 8.36, "asymmetry": 0.55}, "O1": {"Vzz_1e21_V_per_m2": -14.5, "asymmetry": 0.5, "Vzz_axis": "at 86° to its shortest bond (to Te)", "isotope": "17O", "quadrupole_coupling_size_MHz": 8.98, "highest_NQR_line_MHz": 2.58}, "O2": {"Vzz_1e21_V_per_m2": -14.9, "asymmetry": 0.26, "Vzz_axis": "at 84° to its shortest bond (to Te)", "isotope": "17O", "quadrupole_coupling_size_MHz": 9.23, "highest_NQR_line_MHz": 2.73}, "O3": {"Vzz_1e21_V_per_m2": -14.0, "asymmetry": 0.2, "Vzz_axis": "at 80° to its shortest bond (to Te)", "isotope": "17O", "quadrupole_coupling_size_MHz": 8.69, "highest_NQR_line_MHz": 2.58}}}, "structure": {"cell": {"a": 5.298, "b": 8.891, "c": 9.653, "beta": 95.99}, "sites": [["Ag", "4a", 0, 0, 0], ["Pt", "4e", 0, 0.3301, 0.25], ["Te", "4e", 0, 0.6638, 0.25], ["O", "8f", 0.118, 0.4991, 0.6407], ["O", "8f", 0.1608, 0.1855, 0.6392], ["O", "8f", 0.1728, 0.1797, 0.1353]], "relaxed_in": "r²SCAN", "starting_structure": "a calculated one from the Alexandria database"}, "ground_state": {"method": "r²SCAN", "program": "dft", "energy_above_hull_meV_per_atom": 0, "magnetic_order": "antiferromagnetic"}, "notes_on_the_results": {"notes": ["In 10²¹ V/m², Vzz comes out as −4.94 (asymmetry 0.41) at Pt. That isn't given as a value, since it's what is left of large parts that cancel, on which our codes have disagreed.", "By Löwdin's projections, O1's p orbital along the axis of Vzz holds 1.88 electrons, and the two across it 1.54 each on average; O2's p orbital along the axis of Vzz holds 1.89 electrons, and the two across it 1.54 each on average; O3's p orbital along the axis of Vzz holds 1.87 electrons, and the two across it 1.55 each on average. These counts move charge from anions to cations, so they compare only between sites with like neighbours, and to about 0.03 electron. In our tests such counts followed large changes of a gradient, but not always those of about 10%.", "The remaining notes are on the crystal's structure and ground state.", "The crystal's relaxation began in space group P-31c with 18 atoms in the primitive cell, and didn't keep that symmetry.", "Without a U, the gap in r²SCAN of a compound with moments on an open d shell can be several times too narrow."]}, "run_times": {"this_property": ["r²SCAN single point with electric field gradients (18 atoms, 180 k-points, spin-polarised): 46 s on 16 vCPUs (AMD EPYC).", "r²SCAN single point (18 atoms, 180 k-points, spin-polarised): 58 s on 16 vCPUs (AMD EPYC).", "Together these used 28 vCPU-minutes."]}}